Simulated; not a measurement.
{"formula": "Sc5Hf3N8", "space_group": "R-3m", "property": "vacancy", "of": {"defect": "N vacancy", "site": ["N", "6c", 0, 0, 0.2516], "charge": 0}, "method": {"name": "r²SCAN supercell, relaxed in a fixed cell", "program": "dft", "known_error": "In 25 pure metals the vacancy's energy was 0.3 eV from the measured one on average and up to 1.1 eV off; no alloy or metallic compound was checked, and of magnetic compounds only two oxides, whose O vacancies were 0.3 and 0.9 eV too high."}, "notes": ["It is in a supercell of 96 atoms that repeats every 11.0 Å.", "In the compound the chemical potential of N is at most its element's, and wherever it is lower, the vacancy costs less by as much.", "An element's sites are numbered in the order in which the structure lists them.", "The values leave out spin–orbit coupling."], "structure": {"cell": {"a": 6.371, "c": 15.608}, "sites": [["Sc", "3a", 0, 0, 0], ["Sc", "3b", 0, 0, 0.5], ["Sc", "9d", 0.5, 0, 0.5], ["Hf", "9e", 0.5, 0, 0], ["N", "6c", 0, 0, 0.2516], ["N", "18h", 0.1652, 0.8348, 0.5848]], "relaxed_in": "r²SCAN", "starting_structure": "a calculated one from the Alexandria database"}, "values": {"formation_energy_with_its_atom_put_in_its_element_eV": 4.53, "the_same_with_no_atom_moved_eV": 4.76, "element_as": "N₂ molecules", "change_of_net_moment_muB": 0.0}, "ground_state": {"method": "r²SCAN", "program": "dft", "energy_above_hull_meV_per_atom": 0, "magnetic_order": "none"}, "notes_on_the_results": {"notes": ["Of the sites that DFT relaxed, the cheapest is N1.", "Relaxing moves the nearest atoms: 3 Hf by 0.05 Å outwards; 3 Sc by 0.08 Å outwards.", "A learned potential (PET-OMat) gave DFT its first guesses, and found no other low minimum by pushing the atoms around this vacancy. Also relaxed: N2, 0.03 eV higher (its largest move is Sc's 0.09 Å)."]}, "run_times": {"this_property": ["The learned potential PET-OMat, relaxations of a supercell with a vacancy (95 atoms, 2 defect positions): 53 s on 16 vCPUs (AMD EPYC).", "r²SCAN relaxation in a fixed cell (95 atoms, 3×3×3 k-mesh, 4 steps): 7 s on one H100 GPU.", "r²SCAN relaxation in a fixed cell, 2 runs (3×3×3 k-mesh, 4 steps): 3.1 min (96 atoms) and 3.7 min (95 atoms) on 16 vCPUs (AMD EPYC).", "r²SCAN single point, 3 runs (95 atoms): from 9 s (3×3×3 k-mesh, spin-polarised) to 17 s (180 k-points) on one H100 GPU, summing to 36 s.", "r²SCAN single point, 4 runs: from 83 s (16 atoms, 1,080 k-points) to 9.6 min (95 atoms, 180 k-points) on 16 vCPUs, summing to 24 min.", "r²SCAN single point, 3 runs: from 17 s (16 atoms, 162 k-points) to 6.2 min (95 atoms, 3×3×3 k-mesh) on 4 vCPUs, summing to 12 min.", "Together these used 9.3 vCPU-hours and 43 s of an H100.", "Its runs, timed or not, include those on the perfect crystal, but not any shared ones behind its element's energy."]}}